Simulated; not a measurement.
{"formula": "Ba3Al2Ge2", "space_group": "Immm", "property": "orbital make-up of the electronic states", "method": {"name": "r²SCAN, with Löwdin's projections of the states", "program": "our DFT code", "known_error": "In our tests on 61 crystals, our DFT code and VASP agreed within 0.05 eV on a centre and 1 point on a share nine times in ten, but another choice of orbitals often changes a share by 10 to 60% of itself, and typically moves a centre by 0.1 eV, or by 0.3 for an early metal's d and 0.7 for a metal's p."}, "notes": ["Our DFT code projects the states on free atoms' orbitals, made orthogonal by Löwdin's method, and our own script averages over energy, so counts and shares are approximate.", "A shell's centre is the mean energy of the middle 80% of its filled states, over all its element's atoms, and its marks are the means around their 10% and 90% points. Its count includes its share of the bonds, so a formally empty shell has one too.", "Energies are from the Fermi level, and states are counted down to −17 eV. A shell may have gaps between its marks, so its centre is a mean and needn't be a level. Weight in a distant band can pull a mark far out, and the centre too.", "Densities of states are of both spins, and are converged to about 5%, except beside narrow peaks and in dips. Those at the Fermi level are averaged over about 0.1 eV, so beside a steep edge they take in its tail.", "The rest of the states lies in shells that aren't named, such as most elements' outer s, or in no orbital, as between the atoms. Most metals' empty p shells aren't projected on, so their neighbours' counts and shares take in part of that weight.", "The empty d shell of Ba is projected on for the shares, and not for the counts.", "The d shell of Ba is wide enough to take in part of the neighbours' states, so its weight at the Fermi level can be too high.", "These states are calculated without spin–orbit coupling, which would split Ba 5p."], "values": {"filled_shells": {"Ba 5p": {"electrons_per_atom": 6.0, "centre_eV": -14.0, "lower_mark_eV": -14.4, "upper_mark_eV": -13.5}, "Al 3p": {"electrons_per_atom": 2.5, "centre_eV": -2.49, "lower_mark_eV": -8.7, "upper_mark_eV": -0.4}, "Ge 4s": {"electrons_per_atom": 1.5, "centre_eV": -8.12, "lower_mark_eV": -8.8, "upper_mark_eV": -4.7}, "Ge 4p": {"electrons_per_atom": 3.8, "centre_eV": -1.8, "lower_mark_eV": -4.4, "upper_mark_eV": -0.7}}, "states_at_the_fermi_level_per_eV_per_atom": 0.37, "mean_states_per_eV_per_atom_in_ranges_from_the_fermi_level": {"−1.5 to 0 eV": 0.64, "−0.3 to 0 eV": 0.42, "0 to 0.3 eV": 0.33, "0 to 1.5 eV": 0.57}, "shares_at_the_fermi_level_percent": {"Ba 5d": 63, "Al 3p": 19, "Ge 4p": 11, "Ge 4s": 1, "the rest": 7}, "states_at_the_fermi_level_per_eV_per_atom_of_its_element": {"Ba 5d": 0.55, "Al 3p": 0.25, "Ge 4s": 0.007, "Ge 4p": 0.14}}, "structure": {"cell": {"a": 4.349, "b": 5.166, "c": 20.011}, "sites": [["Ba", "2a", 0, 0, 0], ["Ba", "4j", 0.5, 0, 0.1839], ["Al", "4i", 0, 0, 0.4353], ["Ge", "4j", 0.5, 0, 0.3651]], "relaxed_in": "r²SCAN", "starting_structure": "a calculated one from the Materials Project"}, "ground_state": {"method": "r²SCAN", "program": "our DFT code", "energy_above_hull_meV_per_atom": 0, "magnetic_order": "none"}, "notes_on_the_results": {"notes": ["Within 1.5 eV of the Fermi level the density of states, per eV and atom and averaged over about 0.1 eV, is highest (1.11) at −1.30 eV. It stays above half of that from −2.18 to −0.93 eV. Within 1.5 eV of the Fermi level it is lowest (0.30) at +0.20 eV."]}, "run_times": {"this_property": ["Our DFT code, r²SCAN single point with density of states, 2 runs (7 atoms, 8×8×8 k-mesh, 16×16×16 k-mesh for the density of states): 24 to 26 s each on 16 vCPUs (AMD EPYC).", "Of these, the runs added for the analysis of the shells used 6.4 vCPU-minutes.", "Of these, the runs added for the analysis of the Fermi level used 6.9 vCPU-minutes."]}}